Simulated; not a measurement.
{"formula": "Sc2S2BrCl", "space_group": "Pmm2", "property": "effective masses", "method": {"name": "r²SCAN+rVV10 without spin–orbit coupling or phonons, as the bare bands' conductivity masses, averaged over each edge's carriers at 300 K", "program": "The DFT code and BoltzTraP2 26.3.1", "known_error": "In our tests against HSE06 with spin–orbit coupling, r²SCAN's mean masses were 8% off for the electrons of 12 semiconductors and 13% off for the holes of nine, which were mostly too light."}, "notes": ["The layers lie in the ab plane.", "A carrier's mass is the harmonic mean over directions.", "The distance to the next band is the least at one k-point, among the states within 0.1 eV of the edge.", "Coordinates of k are in the reciprocal axes of the conventional cell.", "The remaining notes are on the crystal's structure and ground state.", "The gap in r²SCAN+rVV10 is typically 20 to 30% too narrow, by our tests."], "values": {"electron_mass_mₑ": 1.9, "electron_masses_by_direction_mₑ": {"along b": 1.5, "along a": 1.8, "along c": 2.6}, "electron_mass_within_layers_mₑ": 1.6, "electron_density_of_states_mass_mₑ": 3.5, "effective_density_of_conduction_states_at_300_K_per_cm3": 1.6e+20, "conduction_bottom_at": "near k = (0.5, 0.07, 0)", "distance_to_the_next_conduction_band_eV": 0.01, "hole_mass_mₑ": 0.73, "hole_masses_by_direction_mₑ": {"along a": 0.37, "along b": 0.72, "along c": 18}, "hole_mass_within_layers_mₑ": 0.49, "hole_density_of_states_mass_mₑ": 1.3, "effective_density_of_valence_states_at_300_K_per_cm3": 3.7e+19, "valence_top_at": "Γ", "distance_to_the_next_valence_band_eV": 0.07}, "structure": {"cell": {"a": 3.715, "b": 5.094, "c": 7.649}, "sites": [["Sc", "1a", 0, 0, 0], ["Sc", "1d", 0.5, 0.5, 0.2693], ["S", "1b", 0, 0.5, 0.0371], ["S", "1c", 0.5, 0, 0.2338], ["Br", "1b", 0, 0.5, 0.5151], ["Cl", "1c", 0.5, 0, 0.78]], "relaxed_in": "r²SCAN+rVV10", "starting_structure": "a calculated one, made by putting other elements into a structure from the Materials Project or the Crystallography Open Database and relaxing it with the learned potential PET-OMat"}, "ground_state": {"method": "r²SCAN+rVV10", "program": "dft", "energy_above_hull_meV_per_atom": 1, "magnetic_order": "none"}, "run_times": {"this_property": ["r²SCAN+rVV10 single point with band energies, 2 runs (6 atoms, 72 k-points): 4 s (bands at 1 k-point) and 7 s (bands at 72 k-points) on 4 vCPUs (AMD EPYC).", "r²SCAN+rVV10 single point with band energies, 5 runs (6 atoms, 72 k-points): from 7 s (bands at 252 k-points) to 9 s (bands at 277 k-points) on 16 vCPUs (AMD EPYC), summing to 39 s.", "BoltzTraP2, band interpolation and Boltzmann transport (6 atoms, 5 bands, 822 irreducible k-points): 30 s on 4 vCPUs (Intel Xeon).", "Together these used 13 vCPU-minutes."]}}